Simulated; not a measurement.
{"formula": "LiYPdGe", "space_group": "F-43m", "property": "effective masses", "method": {"name": "r²SCAN without spin–orbit coupling or phonons, as the bare bands' conductivity masses, averaged over each edge's carriers at 300 K", "program": "The DFT code and BoltzTraP2 26.3.1", "known_error": "In our tests against HSE06 with spin–orbit coupling, r²SCAN's mean masses were 8% off for the electrons of 12 semiconductors and 13% off for the holes of nine, which were mostly too light."}, "notes": ["The distance to the next band is the least at one k-point, among the states within 0.1 eV of the edge.", "Coordinates of k are in the reciprocal axes of the conventional cell.", "The remaining notes are on the crystal's structure and ground state.", "In an intermetallic compound, boride, carbide or silicide of a transition metal, the gap in r²SCAN can be too wide as well as too narrow."], "values": {"electron_mass_mₑ": 0.43, "electron_density_of_states_mass_mₑ": 2.0, "effective_density_of_conduction_states_at_300_K_per_cm3": 7e+19, "conduction_bottom_at": "near k = (0.4, 0, 0)", "distance_to_the_next_conduction_band_eV": 1.52, "hole_mass_mₑ": 0.25, "hole_density_of_states_mass_mₑ": 1.4, "effective_density_of_valence_states_at_300_K_per_cm3": 4.3e+19, "valence_top_at": "near k = (0.21, 0.21, 0)", "distance_to_the_next_valence_band_eV": 0.28}, "structure": {"cell": {"a": 6.496}, "sites": [["Li", "4a", 0, 0, 0], ["Y", "4c", 0.25, 0.25, 0.25], ["Pd", "4b", 0.5, 0.5, 0.5], ["Ge", "4d", 0.75, 0.75, 0.75]], "relaxed_in": "r²SCAN", "starting_structure": "a calculated one from the Open Quantum Materials Database"}, "ground_state": {"method": "r²SCAN", "program": "dft", "energy_above_hull_meV_per_atom": 55, "magnetic_order": "none"}, "run_times": {"this_property": ["r²SCAN single point with band energies, 7 runs (4 atoms, 7×7×7 k-mesh): from 5 s (bands at 35 k-points) to 24 s (bands at 320 k-points) on 4 vCPUs (Intel Xeon), summing to 94 s.", "BoltzTraP2, band interpolation and Boltzmann transport (4 atoms, 4 bands, 614 irreducible k-points): 40 s on 4 vCPUs (AMD EPYC).", "Together these used 8.9 vCPU-minutes."]}}